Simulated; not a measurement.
{"formula": "AgZn2AlSe4", "space_group": "I-42m", "property": "phonon spectrum", "method": {"name": "harmonic phonons by finite displacements in r²SCAN", "program": "The DFT code for the forces and phonopy 4.13 for the interpolation, with our own scripts for the force constants and sums", "known_error": "In our tests of r²SCAN on insulators without moments, the highest optical frequency at Γ, without any longitudinal shift, was typically 1.3% from the measured one (91 crystals) and the entropy at 298 K 1.2% (62), with nine in ten within about 6 and 4%, but one soft polar mode was 30% too low."}, "notes": ["The force constants are from frozen waves at 4 distinct wavevectors, on a superlattice that is at least 11 Å across.", "The LO–TO splitting is from Born charges and ε∞ found by perturbation theory with r²SCAN.", "The optical frequencies at Γ are without the shift of the longitudinal modes.", "The sums over the modes are given whether or not the crystal survives to each temperature, and leave out anharmonicity and thermal expansion.", "An instability between the calculated wavevectors could be missed, as could a weak one to a uniform strain.", "The Debye temperature is that of a Debye spectrum with the same mean frequency, and can lie far from the usual one, which rests on the sound waves.", "The dispersion's lines are in the reciprocal axes of the conventional cell, and run from Γ up to the wave that doubles the primitive cell. A point with * is interpolated, which is least sure for the lowest branches, and can make a real mode imaginary. At ζ = 0 the longitudinal modes have their shift for that direction.", "Wavevectors q are in the reciprocal axes of the conventional cell.", "The remaining notes are on the crystal's structure and ground state.", "r²SCAN puts Cu's and Ag's filled d levels too high, so such a compound's gap is typically 0.6 to 1.1 eV too narrow, and can close."], "values": {"has_imaginary_modes": false, "highest_frequency_cm-1": 384, "optical_frequencies_at_gamma_cm-1": [46, 46, 66, 77, 102, 102, 146, 146, 169, 172, 173, 192, 194, 194, 204, 204, 206, 207, 348, 348, 361], "highest_longitudinal_frequency_at_gamma_cm-1": 384, "frequencies_at_zone_boundary_cm-1": {"q = (0, 0, 1)": [40, 40, 53, 58, 58, 66, 83, 83, 113, 129, 150, 150, 169, 187, 191, 192, 192, 192, 208, 208, 232, 357, 357, 383], "q = (1/2, 1/2, 0)": [40, 40, 46, 50, 58, 60, 87, 89, 133, 135, 146, 163, 165, 181, 184, 192, 196, 196, 204, 212, 220, 353, 362, 368], "q = (1/2, 0, 1/2)": [42, 45, 50, 65, 71, 80, 87, 92, 116, 126, 144, 150, 172, 175, 183, 184, 198, 201, 203, 219, 225, 355, 356, 368]}, "dispersion_cm-1": {"(ζ, 0, 0)": {"ζ = 0": [0, 0, 0, 46, 46, 66, 77, 102, 104, 146, 151, 169, 172, 173, 192, 194, 195, 204, 206, 207, 222, 348, 361, 368], "ζ = 1/4*": [30, 32, 48, 52, 56, 71, 75, 99, 100, 141, 145, 168, 171, 177, 186, 189, 195, 202, 204, 213, 224, 351, 359, 366], "ζ = 1/2*": [41, 49, 49, 63, 74, 83, 87, 87, 107, 136, 142, 152, 168, 177, 182, 187, 198, 201, 202, 219, 224, 355, 360, 364], "ζ = 3/4*": [42, 45, 52, 65, 68, 69, 80, 88, 120, 134, 143, 148, 172, 172, 187, 189, 196, 201, 207, 214, 226, 357, 360, 373], "ζ = 1": [40, 40, 53, 58, 58, 66, 83, 83, 113, 129, 150, 150, 169, 187, 191, 192, 192, 192, 208, 208, 232, 357, 357, 383]}, "(ζ, ζ, 0)": {"ζ = 0": [0, 0, 0, 46, 46, 66, 77, 102, 104, 146, 151, 169, 172, 173, 192, 194, 195, 204, 206, 207, 222, 348, 361, 368], "ζ = 1/8*": [20, 25, 39, 47, 52, 69, 75, 99, 103, 144, 146, 169, 173, 174, 190, 192, 193, 204, 208, 209, 222, 350, 360, 366], "ζ = 1/4*": [35, 44, 47, 48, 72, 75, 81, 88, 99, 140, 143, 167, 173, 175, 187, 190, 191, 202, 210, 210, 222, 355, 359, 363], "ζ = 3/8*": [40, 45, 46, 49, 64, 69, 83, 92, 113, 140, 145, 163, 171, 177, 184, 191, 193, 200, 206, 213, 219, 355, 360, 365], "ζ = 1/2": [40, 40, 46, 50, 58, 60, 87, 89, 133, 135, 146, 163, 165, 181, 184, 192, 196, 196, 204, 212, 220, 353, 362, 368]}, "(0, 0, ζ)": {"ζ = 0": [0, 0, 0, 46, 46, 66, 77, 102, 102, 146, 146, 169, 173, 175, 194, 194, 204, 204, 206, 207, 212, 348, 348, 384], "ζ = 1/4*": [16, 16, 30, 47, 47, 67, 76, 100, 100, 147, 147, 168, 172, 174, 194, 194, 200, 204, 204, 205, 219, 349, 349, 384], "ζ = 1/2*": [30, 30, 50, 50, 50, 72, 74, 93, 93, 149, 149, 161, 169, 177, 193, 193, 194, 202, 206, 206, 226, 352, 352, 383], "ζ = 3/4*": [38, 38, 54, 55, 55, 68, 86, 86, 95, 144, 150, 150, 169, 182, 191, 192, 192, 197, 207, 207, 230, 356, 356, 383], "ζ = 1": [40, 40, 53, 58, 58, 66, 83, 83, 113, 129, 150, 150, 169, 187, 191, 192, 192, 192, 208, 208, 232, 357, 357, 383]}}, "density_of_states": {"bin_width_cm-1": 20, "percent_of_modes": [0, 3, 13, 10, 8, 2, 4, 8, 10, 13, 13, 4, 0, 0, 0, 0, 0, 7, 5, 0]}, "mean_frequency_cm-1": 162, "mean_frequency_by_element_cm-1": {"Ag": 80, "Zn": 138, "Al": 314, "Se": 156}, "debye_temperature_of_the_mean_frequency_K": 311, "widest_gap_cm-1": 116, "branch_groups": [{"branches": 21, "range_cm-1": [0, 232], "kinetic_energy_percent": {"Se": 55, "Zn": 28, "Ag": 14}}, {"branches": 3, "range_cm-1": [348, 384], "kinetic_energy_percent": {"Al": 82, "Se": 17}}], "zero_point_energy_meV_per_atom": 30.1, "vibrational_free_energy_meV_per_atom": {"50 K": 29, "100 K": 24, "200 K": 2, "298 K": -31, "600 K": -176, "1000 K": -426}, "vibrational_entropy_J_per_K_mol_atoms": {"50 K": 5.7, "100 K": 14.4, "200 K": 27.7, "298 K": 36.8, "600 K": 53.6, "1000 K": 66.2}, "isochoric_heat_capacity_J_per_K_mol_atoms": {"50 K": 8.8, "100 K": 16.3, "200 K": 21.8, "298 K": 23.4, "600 K": 24.5, "1000 K": 24.8}, "isochoric_specific_heat_at_298_K_J_per_g_K": 0.322, "mean_on_site_force_constant_N_per_m": {"Ag": 56, "Zn": 90, "Al": 173, "Se": 138}, "rms_displacement_along_one_axis_at_298_K_Å": {"Ag": 0.154, "Zn": 0.12, "Al": 0.101, "Se": 0.105}, "rms_displacement_along_one_axis_at_0_K_Å": {"Ag": 0.052, "Zn": 0.05, "Al": 0.052, "Se": 0.043}, "rms_displacement_by_axis_at_298_K_Å": {"Ag": {"c": 0.157, "perpendicular to c": 0.153}, "Zn": {"c": 0.122, "perpendicular to c": 0.119}, "Al": {"c": 0.097, "perpendicular to c": 0.103}, "Se": {"c": 0.107, "perpendicular to c": 0.103}}}, "structure": {"cell": {"a": 5.813, "c": 11.202}, "sites": [["Ag", "2a", 0, 0, 0], ["Zn", "4d", 0, 0.5, 0.25], ["Al", "2b", 0, 0, 0.5], ["Se", "8i", 0.2328, 0.2328, 0.3714]], "relaxed_in": "r²SCAN", "starting_structure": "a calculated one, made by putting other elements into a structure from the Materials Project or the Crystallography Open Database and relaxing it with the learned potential PET-OMat"}, "ground_state": {"method": "r²SCAN", "program": "dft", "energy_above_hull_meV_per_atom": 10, "magnetic_order": "none"}, "notes_on_the_results": {"notes": ["The zone's boundary is listed only where a wave doubles the cell. The softest mode there has 63% of its kinetic energy on Ag and 31% on Se, and moves the atoms mostly perpendicular to c. Ag moves furthest."]}, "run_times": {"this_property": ["r²SCAN single point, 11 runs (8 atoms, 128 k-points): 11 to 28 s each on 4 vCPUs (AMD EPYC), summing to 4.0 min.", "r²SCAN single point, 24 runs (16 atoms, 64 k-points): 17 to 25 s each on 16 vCPUs (AMD EPYC), summing to 7.8 min.", "r²SCAN DFPT permittivity and Born charges with their ground state (8 atoms, 75 k-points, 7×7×7 k-mesh for the density and further k-points of its own for the field's response): 2.0 min on 4 vCPUs (AMD EPYC).", "phonopy, phonon spectrum and thermal properties from given force constants (8 atoms): 3 s on 4 vCPUs (AMD EPYC).", "phonopy, phonon density of states from given force constants (8 atoms): 2 s on 4 vCPUs (AMD EPYC).", "phonopy, phonon dispersion from given force constants (8 atoms): 2 s on 4 vCPUs (AMD EPYC).", "Together these used 2.5 vCPU-hours."]}}